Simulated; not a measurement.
{"formula": "V7Ge", "space_group": "I4/mmm", "property": "magnetic moments under pressure", "method": {"name": "r²SCAN, from cells of slightly less and more volume with the shape and atoms relaxed, at 0 K", "program": "dft", "known_error": "In our tests of r²SCAN on three strongly magnetic metals, the net moment's fall with pressure was within 12% of the measured one in two of them, but three times too small in YFe₂, and in 29 crystals whose d ln m/d ln V was 1 or more, another meta-GGA found no magnetic order in half, and typically differed by a factor of two in the rest."}, "caution": "The crystal's structure or ground state is in some doubt; see the notes after the results.", "structure": {"cell": {"a": 4.239, "c": 12.024}, "sites": [["V", "2a", 0, 0, 0], ["V", "4e", 0, 0, 0.2492], ["V", "8g", 0, 0.5, 0.1307], ["Ge", "2b", 0, 0, 0.5]], "relaxed_in": "r²SCAN", "starting_structure": "a calculated one from the Alexandria database"}, "values": {"log_moment_slope_with_log_volume": 7.61, "hydrostatic_bulk_modulus_GPa": 160}, "ground_state": {"method": "r²SCAN", "program": "dft", "energy_above_hull_meV_per_atom": 55, "magnetic_order": "antiferromagnetic"}, "notes_on_the_results": {"notes": ["With 2% less and more volume (steps of 0.02 in ln V), and the shape and atoms relaxed, in the same magnetic order, the pressure changes by +3.36 and −3.04 GPa, which is a bulk modulus of 160 GPa. Each 1% of volume changes a by 0.31% and c by 0.37%.", "The integral of the spin density's size, which is 0.58 μB per atom, changes by −15.49% when squeezed and by +14.96% when stretched, so d ln m/d ln V is 7.61.", "The remaining notes are on the crystal's structure and ground state.", "The crystal lies 55 meV per atom above another structure of this formula, one built by analogy with a form of V₆CrGe, in space group Pm-3.", "Only some starts reach its moments, and DFT often gives such a metal moments that the real one lacks, so this one's may not be real.", "In its magnetic order, a distortion strains the crystal by up to 0.6% and shifts atoms by up to 0.02 Å, which is averaged out in the structure that is given."]}, "run_times": {"this_property": ["r²SCAN relaxation in a fixed cell, 9 runs (16 atoms, 480 k-points, spin-polarised): from 46 s (2 steps) to 1.9 min (4 steps) on 16 vCPUs (AMD EPYC), summing to 12 min."]}}